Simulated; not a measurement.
{"formula": "Ca2MgSnCl8", "space_group": "P2/m", "property": "refractive index and optical absorption", "method": {"name": "r²SCAN+rVV10 by independent particles, moved to HSE06's gap, without excitons, local fields, phonons or spin–orbit coupling", "program": "dft", "known_error": "In our tests on 54 crystals with direct gaps over 1.2 eV, it missed the refractive index measured below the gap by 3% on average, while Abbe numbers were about a quarter too high, and absorption near the edge was often only half the measured."}, "notes": ["The onsets rest on HSE06's gap, which is too narrow in such halides, and leave out excitons, which lower a real edge and so take back part of that error. In our tests on five, that gap lay from 1.5 eV under the measured edge of absorption to 0.3 above it.", "Coordinates of k are in the reciprocal axes of the conventional cell.", "The remaining notes are on the crystal's structure and ground state.", "The gap of a halide in r²SCAN+rVV10 is typically 25 to 35% too narrow, by our tests."], "caution": "Some of these results are doubtful; see the notes after them.", "structure": {"cell": {"a": 6.079, "b": 8.176, "c": 6.373, "beta": 90.18}, "sites": [["Ca", "2i", 0, 0.2397, 0], ["Mg", "1g", 0.5, 0, 0.5], ["Sn", "1h", 0.5, 0.5, 0.5], ["Cl", "2m", 0.2511, 0, 0.824], ["Cl", "2n", 0.2349, 0.5, 0.8565], ["Cl", "4o", 0.2681, 0.223, 0.345]], "relaxed_in": "r²SCAN+rVV10", "starting_structure": "a calculated one from the Alexandria database"}, "values": {"refractive_index_at_long_wavelengths": 1.83, "electronic_permittivity": 3.33, "refractive_index_at_589_nm": 1.87, "refractive_index_at_589_nm_by_polarisation": {"at 38° from a": 1.84, "at 38° from c": 1.87, "along b": 1.9}, "birefringence_at_long_wavelengths": 0.06, "birefringence_at_589_nm": 0.063, "abbe_number": 25, "onset_of_direct_absorption_at_1_per_μm_eV": 4.45, "onset_above_band_gap_eV": 0.38, "onset_of_direct_absorption_at_10_per_μm_eV": 4.63, "direct_absorption_at_589_nm_per_μm": 0, "efficiency_of_an_ideal_solar_cell_0.5_μm_thick_by_direct_absorption_percent": 0.0}, "ground_state": {"method": "r²SCAN+rVV10", "program": "dft", "energy_above_hull_meV_per_atom": 39, "magnetic_order": "none"}, "notes_on_the_results": {"notes": ["Every transition is moved up by 0.64 eV, which makes the least direct gap 4.43 eV, as in HSE06. The band gap in HSE06 is 4.08 eV, and without phonons nothing is absorbed between the two.", "The transition across r²SCAN+rVV10's least direct gap, at the zone-boundary point k = (0.5, 0, 0), is weak: its Kane energy 2|p|²/m is 0.56 eV, as a mean over polarisations. The first transition at that point whose mean Kane energy is 1 eV or more lies 0.68 eV higher.", "Some polarisation reaches 1 per μm at 4.43 eV, and at 4.96 eV all of them do, a spread of 0.53 eV. The first polarisation lies at 23° from a and the last along b, 90° apart.", "Up to 11 eV, the mean ε₂, smoothed by 0.1 eV, has peaks of 3.2 at 5.2 eV, 4.0 at 8.1 eV and 3.8 at 10.3 eV.", "Spin–orbit coupling, which is left out, narrows the least direct gap by 0.06 eV, and may move the onsets by as much."]}, "run_times": {"this_property": ["HSE06 single point with band energies (12 atoms, 3×3×3 k-mesh, bands at 10 k-points): 18 s on 16 vCPUs (Intel Xeon).", "r²SCAN+rVV10 single point with independent-particle optics (12 atoms, 60 k-points, 118 bands, k·p interpolation between the k-points): 71 s on 4 vCPUs (Intel Xeon).", "r²SCAN+rVV10 single point with independent-particle optics (12 atoms, 60 k-points, 1 k-point for the optics, 39 empty bands): 33 s on 4 vCPUs (Intel Xeon).", "Together these used 12 vCPU-minutes."]}}